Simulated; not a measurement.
{"material": "amorphous Zr₆₃Hf₂₅Ba₁₂ oxide", "family": "amorphous high-κ oxides", "design": {"base": "Zr", "second": "Hf", "second_percent": 25, "third": "Ba", "third_percent": 12, "fourth": null, "fourth_percent": 0, "nitrogen": 0}, "nominal_atomic_percent": {"Ba": 4.17, "Hf": 8.68, "O": 65.28, "Zr": 21.88}, "method": "One cell of this glass, which learned potentials quenched from the melt and DFT then relaxed. One cell's values scatter about the glass's. Springs kept the hot anions from pairing. So fast a quench leaves more disorder than a real glass has, and the composition may really crystallise or unmix. VASP then calculated the cells in r²SCAN+rVV10 at one k-point, without spin. A cell counts as relaxed if no force is over 0.15 eV/Å. A learned potential proposes how the ions follow a strain or a field, and directions in which it slides are pinned. That can leave one cell's modulus a fifth too high. The moduli are Voigt's averages, an upper bound. Neighbours are counted within 1.32 times the cation's usual distance to its three nearest anions, and their means are over the cations. The mean bond length averages each kind of bond's median. The formation energy is from the elements' crystals and molecules, whose runs had their own cutoff and k-meshes, with no correction. The electrons' responses are plain r²SCAN's. The spectrum is of independent electrons on a finer mesh, with the empty bands raised by HSE06's shift. Tauc's line is fitted where α is 30,000 to 200,000 per cm, and no gap is given where it ends well below the cells' lowest transitions. The index is at 633 nm, from ε∞ in a finite field, with that spectrum's dispersion.", "check_against_measurements": {"summary": "Against measurements on dense films and bulk glasses of oxides and oxynitrides, this method's mean error, and its root-mean-square error in a change, were: density 1% low and 5% (45 cases); Young's modulus 18% low and 21% (29 cases); index 1% high and 3% (34 cases); dielectric constant κ 3% low and 37% (76 cases); Tauc gap 13% low and 23% (31 cases, and 1 with no value). Over amorphous materials of all sorts, they were 1% high and 2% for 50 bond lengths, and 1% high and 13% for 53 coordination numbers. No formation energy or thermal conductivity was compared.", "properties": {"density": {"bar": "met", "least_change_taken_as_resolved": "12%"}, "Young's modulus": {"bar": "missed, with an error in a change of 21% (23% among films), against a bar of 11% and 64% for predicting no change", "least_change_taken_as_resolved": "26%"}, "refractive index": {"bar": "missed, with an error in a change of 4.1% among films, against a bar of 3.5% and 19% for predicting no change", "least_change_taken_as_resolved": "7%"}, "dielectric constant κ": {"bar": "missed, with an error in a change of 37% (45% among films), against a bar of 15% and 90% for predicting no change", "least_change_taken_as_resolved": "57%"}, "Tauc gap": {"bar": "missed, with an error in a change of 23%, against a bar of 9% and 39% for predicting no change", "least_change_taken_as_resolved": "26%"}, "mean bond length": {"bar": "missed, with an error in a change of 2.7% among films, against a bar of 2% and 22% for predicting no change", "least_change_taken_as_resolved": "4%"}, "mean coordination number": {"bar": "missed, with an error in a change of 13% (15% among films), against a bar of 10% and 69% for predicting no change", "least_change_taken_as_resolved": "17%"}}}, "known_limit": "In the comparison with measurements, five of nine films with much La or Zr had a calculated κ of 1.6 to 1.8 times the measured one, though two of LaLuO₃ had a third too little. So a rise in κ that comes from adding either may not be real.", "atoms_in_the_cell": {"Ba": 5, "Hf": 8, "O": 65, "Zr": 22}, "density_g_per_cm3": 6.356, "youngs_modulus_gpa": 95.521, "mean_coordination": 6.743, "mean_bond_length_angstrom": 2.265, "formation_energy_ev_per_atom": -3.643, "static_dielectric_constant": 22.943, "refractive_index": 2.098, "tauc_gap_ev": 5.046, "bulk_modulus_gpa": 108.157, "shear_modulus_gpa": 35.305, "electronic_dielectric_constant": 4.261, "hse06_gap_between_levels_at_gamma_ev": 4.771, "failures": [], "structure_from_the_learned_potential": {"cubic_cell_side_angstrom": 11.089, "positions_angstrom": {"Ba": [[2.819, 7.89, 2.194], [8.052, 1.867, 10.133], [6.461, 2.256, 6.372], [8.222, 5.823, 6.569], [0.887, 0.448, 3.384]], "Hf": [[10.893, 7.605, 8.5], [8.732, 9.625, 4.7], [2.709, 9.602, 6.355], [11.041, 10.952, 7.497], [5.141, 10.87, 3.789], [9.901, 7.726, 2.273], [6.647, 6.982, 2.992], [6.033, 4.936, 10.806]], "O": [[5.612, 6.344, 6.805], [6.093, 3.493, 9.388], [2.395, 3.177, 8.646], [7.384, 7.846, 5.017], [7.012, 0.289, 8.03], [5.985, 0.033, 1.883], [10.171, 0.609, 5.871], [4.356, 9.928, 10.669], [3.572, 4.336, 3.231], [0.947, 9.031, 7.41], [1.877, 0.337, 6.26], [8.879, 7.646, 8.794], [3.645, 9.519, 8.256], [4.929, 6.559, 4.307], [1.247, 3.902, 10.916], [10.135, 3.19, 9.909], [7.549, 2.89, 2.027], [9.932, 6.623, 0.496], [4.225, 1.274, 7.909], [0.39, 8.827, 10.093], [2.164, 10.376, 0.636], [3.422, 5.691, 8.062], [9.317, 9.453, 6.706], [7.109, 10.838, 4.57], [4.013, 4.424, 10.563], [2.995, 7.505, 9.869], [0.482, 6.49, 3.178], [8.474, 0.145, 1.027], [1.45, 2.953, 2.54], [5.9, 5.267, 1.748], [0.26, 1.958, 7.727], [3.456, 0.134, 2.819], [8.068, 8.765, 2.762], [2.813, 1.891, 10.94], [0.384, 5.956, 9.443], [8.094, 5.067, 10.766], [8.775, 2.335, 4.299], [8.5, 6.209, 2.873], [6.667, 7.595, 0.988], [6.874, 4.553, 4.271], [1.861, 8.884, 4.667], [6.096, 8.831, 7.623], [4.516, 10.133, 5.586], [1.13, 2.973, 5.354], [10.313, 4.196, 1.99], [0.059, 9.253, 1.858], [2.427, 5.757, 0.915], [4.61, 2.613, 1.439], [9.46, 10.971, 3.431], [10.131, 8.227, 4.297], [1.423, 0.149, 9.072], [9.679, 10.708, 9.071], [1.964, 5.705, 5.153], [11.039, 1.046, 0.277], [6.962, 9.586, 10.036], [8.691, 3.304, 7.072], [6.053, 6.572, 9.698], [10.168, 4.451, 4.725], [8.971, 8.802, 0.398], [5.762, 1.778, 3.914], [10.752, 6.709, 6.742], [3.908, 3.5, 6.131], [3.585, 7.704, 6.435], [5.343, 1.068, 10.327], [5.4, 8.828, 3.373]], "Zr": [[8.119, 7.124, 10.636], [0.907, 4.427, 3.776], [4.267, 2.6, 9.505], [5.495, 8.195, 5.522], [5.259, 10.673, 8.892], [3.885, 5.5, 5.865], [10.116, 2.636, 5.98], [0.806, 2.098, 9.862], [2.347, 5.539, 9.891], [10.494, 10.248, 0.239], [4.581, 7.364, 8.386], [3.957, 0.474, 0.858], [7.884, 1.043, 2.945], [7.121, 9.666, 0.998], [0.64, 7.335, 5.097], [10.424, 4.695, 0.062], [5.446, 3.625, 3.032], [2.843, 3.739, 1.321], [8.053, 9.672, 8.234], [2.384, 2.272, 6.83], [8.661, 4.157, 3.228], [2.308, 9.574, 9.931]]}}, "structure_relaxed_by_dft": {"cubic_cell_side_angstrom": 11.048, "positions_angstrom": {"Ba": [[2.835, 7.851, 2.191], [8.021, 1.88, 10.03], [6.431, 2.232, 6.35], [8.191, 5.769, 6.567], [0.908, 0.414, 3.276]], "Hf": [[10.837, 7.562, 8.46], [8.771, 9.706, 4.712], [2.71, 9.564, 6.329], [10.98, 10.866, 7.449], [5.134, 10.84, 3.808], [9.873, 7.73, 2.269], [6.633, 6.958, 3.027], [6.002, 4.89, 10.793]], "O": [[5.604, 6.318, 6.799], [6.059, 3.481, 9.325], [2.361, 3.164, 8.588], [7.395, 7.845, 5.036], [6.993, 0.274, 7.998], [5.971, 0.056, 1.895], [10.046, 0.525, 5.804], [4.394, 9.86, 10.649], [3.498, 4.339, 3.238], [0.945, 8.959, 7.329], [1.821, 0.315, 6.219], [8.835, 7.579, 8.763], [3.616, 9.473, 8.244], [4.923, 6.537, 4.31], [1.236, 3.876, 10.868], [10.106, 3.173, 9.828], [7.516, 2.924, 1.998], [9.889, 6.6, 0.5], [4.194, 1.232, 7.865], [0.373, 8.798, 10.033], [2.222, 10.335, 0.676], [3.413, 5.644, 8.021], [9.34, 9.38, 6.738], [7.1, 10.835, 4.568], [3.993, 4.398, 10.516], [2.952, 7.464, 9.821], [0.471, 6.493, 3.174], [8.421, 0.147, 0.959], [1.436, 2.922, 2.511], [5.845, 5.266, 1.764], [0.235, 1.907, 7.657], [3.47, 0.199, 2.836], [8.049, 8.78, 2.783], [2.813, 1.877, 10.886], [0.359, 5.909, 9.396], [8.059, 5.029, 10.742], [8.697, 2.346, 4.29], [8.492, 6.213, 2.87], [6.627, 7.562, 1.024], [6.852, 4.604, 4.25], [1.922, 8.845, 4.62], [6.063, 8.796, 7.611], [4.532, 10.121, 5.612], [1.113, 2.939, 5.305], [10.293, 4.197, 1.987], [0.068, 9.247, 1.807], [2.407, 5.73, 0.902], [4.621, 2.646, 1.426], [9.427, 10.997, 3.346], [10.149, 8.308, 4.273], [1.394, 0.116, 9.038], [9.633, 10.664, 9.059], [1.949, 5.689, 5.153], [11.015, 1.051, 0.301], [6.97, 9.47, 10.013], [8.662, 3.246, 7.06], [6.018, 6.535, 9.697], [10.128, 4.432, 4.719], [8.925, 8.743, 0.438], [5.738, 1.797, 3.899], [10.696, 6.657, 6.708], [3.899, 3.47, 6.092], [3.579, 7.677, 6.428], [5.34, 1.069, 10.281], [5.398, 8.81, 3.385]], "Zr": [[8.058, 7.102, 10.611], [0.926, 4.409, 3.753], [4.244, 2.583, 9.447], [5.508, 8.172, 5.532], [5.236, 10.624, 8.855], [3.866, 5.487, 5.854], [10.063, 2.591, 5.926], [0.796, 2.075, 9.81], [2.322, 5.49, 9.832], [10.387, 10.237, 0.205], [4.568, 7.329, 8.38], [3.978, 0.486, 0.868], [7.828, 1.077, 2.892], [7.072, 9.613, 1.027], [0.647, 7.332, 5.091], [10.374, 4.684, 0.049], [5.396, 3.651, 3.056], [2.824, 3.725, 1.303], [8.011, 9.6, 8.218], [2.362, 2.245, 6.776], [8.645, 4.166, 3.215], [2.306, 9.523, 9.932]]}}, "run_times": ["melt and quench on the learned potential PET-MAD-S 1.6 (with VASP's single points, to correct its pressure), 6 runs (100 to 101 atoms): 8,029 to 9,887 s each on 4 vCPUs (AMD EPYC).", "r²SCAN+rVV10 relaxation in VASP, 6 runs (100 to 101 atoms): 468 to 1,598 s each on 16 vCPUs (AMD EPYC, Intel Xeon).", "r²SCAN response to a field in VASP, 4 runs (100 to 101 atoms): 1,414 to 2,466 s each on 16 vCPUs (AMD EPYC, Intel Xeon).", "r²SCAN+rVV10 force constants in VASP, 4 runs (100 to 101 atoms): 752 to 1,263 s each on 16 vCPUs (AMD EPYC, Intel Xeon).", "r²SCAN+rVV10 elastic constants in VASP, 6 runs (100 to 101 atoms): 864 to 2,428 s each on 16 vCPUs (AMD EPYC, Intel Xeon).", "HSE06 levels in VASP, 4 runs (100 to 101 atoms): 285 to 498 s each on 16 vCPUs (AMD EPYC, Intel Xeon).", "r²SCAN optical spectrum in VASP, 4 runs (100 to 101 atoms): 747 to 1,215 s each on 16 vCPUs (AMD EPYC, Intel Xeon)."]}